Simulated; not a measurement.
{"formula": "Sc2MnNiGa4", "space_group": "Amm2", "property": "electric field gradients and quadrupole couplings", "method": {"name": "r²SCAN", "program": "our DFT code", "known_error": "In our tests on 74 crystals, none a known magnet or with a U, 83 quadrupole couplings lay typically 10% from the measured ones, but small ones can be far off, and in four salts with nearly degenerate d orbitals Fe's Mössbauer splittings were mostly 1.6 to 3 times too large."}, "notes": ["The gradients are for atoms at rest. Vzz is the tensor's principal value of largest size. A coupling is the size of eQVzz/h, for the isotope's tabulated quadrupole moment Q (Stone, IAEA, INDC(NDS)-0833, 2021). A site's number counts its element's sites in the structure's order.", "The gradient at Ni is less sure than the known error says. In our repeats of gradients over 0.3 × 10²¹ V/m² that passed our other checks, our DFT code's and VASP's sizes differed by over a quarter at 17 of 48 sites of Ni and 12 of 44 of Ir, against 4% of all others.", "The gradients are those of the magnetic state, whose order, uneven filling of the orbitals or slight distortion can give a site a gradient or an asymmetry that the structure's symmetry forbids. Where it makes a site's atoms differ, the largest is given. An NQR line leaves out the hyperfine field of that order, which would split it.", "The remaining notes are on the crystal's structure and ground state.", "r²SCAN can give a metal moments that are too large, or that the real one lacks, and can choose the wrong order."], "caution": "Some of these results are doubtful; see the notes after them.", "values": {"sites": {"Sc1": {"Vzz_1e21_V_per_m2": 0.92, "asymmetry": 0.59, "isotope": "45Sc", "quadrupole_coupling_size_MHz": 4.91, "highest_NQR_line_MHz": 1.01}, "Sc2": {"Vzz_1e21_V_per_m2": -0.55, "asymmetry": 0.22, "isotope": "45Sc", "quadrupole_coupling_size_MHz": 2.94, "highest_NQR_line_MHz": 0.628}, "Mn": {"Vzz_1e21_V_per_m2": -1.63, "asymmetry": 0.21, "isotope": "55Mn", "quadrupole_coupling_size_MHz": 13.0, "highest_NQR_line_MHz": 3.87}, "Ni": {"Vzz_1e21_V_per_m2": 3.33, "asymmetry": 0.66, "isotope": "61Ni", "quadrupole_coupling_size_MHz": 13.0, "highest_NQR_line_MHz": 6.98}, "Ga1": {"Vzz_1e21_V_per_m2": 4.73, "asymmetry": 0.85, "Vzz_axis": "at 43° to its shortest bond (to Ni)", "isotope": "69Ga", "quadrupole_coupling_size_MHz": 19.6, "highest_NQR_line_MHz": 10.9}, "Ga2": {"Vzz_1e21_V_per_m2": 5.68, "asymmetry": 0.58, "Vzz_axis": "along c (towards a neighbouring Ga)", "isotope": "69Ga", "quadrupole_coupling_size_MHz": 23.5, "highest_NQR_line_MHz": 12.4}}}, "structure": {"cell": {"a": 6.333, "b": 4.132, "c": 9.834}, "sites": [["Sc", "2a", 0, 0, 0], ["Sc", "2b", 0.5, 0, 0.1559], ["Mn", "2a", 0, 0, 0.284], ["Ni", "2b", 0.5, 0, 0.8745], ["Ga", "4c", 0.2071, 0, 0.7085], ["Ga", "4c", 0.306, 0, 0.448]], "relaxed_in": "r²SCAN", "starting_structure": "a calculated one from the Open Quantum Materials Database"}, "ground_state": {"method": "r²SCAN", "program": "our DFT code", "energy_above_hull_meV_per_atom": 58, "magnetic_order": "antiferromagnetic"}, "notes_on_the_results": {"notes": ["By Löwdin's projections, Ga1's p orbital along the axis of Vzz holds 0.79 electrons, and the two across it 0.90 each on average; Ga2's p orbital along the axis of Vzz holds 0.77 electrons, and the two across it 0.90 each on average. These counts move charge from anions to cations, so they compare only between sites with like neighbours, and to about 0.03 electron. In our tests an imbalance of under 0.2 electron followed the gradient poorly.", "At Sc1, Sc2, Mn and Ni, a coarser mesh of k-points may change the gradient by up to a quarter, or by 0.04 × 10²¹ V/m² where it is small.", "Where the asymmetry is near 1, Vzz's sign and axis say little."]}, "run_times": {"this_property": ["Our DFT code, r²SCAN single point with electric field gradients, 2 runs (16 atoms, spin-polarised): 88 s (384 k-points) and 3.2 min (768 k-points) on 16 vCPUs (Intel Xeon).", "Our DFT code, r²SCAN single point (16 atoms, 384 k-points, spin-polarised): 42 s on 16 vCPUs (AMD EPYC).", "Together these used 86 vCPU-minutes."]}}